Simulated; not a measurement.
{"formula": "Ca3AuSi2", "space_group": "P2_1/c", "property": "relaxed structure and formation energy", "method": {"name": "r²SCAN", "program": "our DFT code", "known_error": "On alloys and other crystals with few anions or none in our tests, it missed measured formation enthalpies by 0.05 eV per atom and volumes by 1.5% on average. Its competing phases and elements may have used any of our builds. Put on one zero, their energies agreed within 0.13 meV per atom in nine of ten, but about one magnetic run in fifty ended in another state."}, "notes": ["A learned potential took the relaxation's first steps, and DFT finished it. No distortion of lower symmetry was looked for, except any that an order of spins or orbitals brings, so the crystal may be unstable against one.", "The values with spin–orbit coupling rest on a further run, with no atom moved. All the others leave it out. In our tests on six compounds, our DFT code and VASP differed by 0.01 eV per atom on average in the coupling's effect on the formation energy.", "The hull is built from a list of measured and predicted phases of these elements, in the same method. Most of those were relaxed by a learned potential and then loosely by DFT, which in a few left the potential's cell as it was.", "In our tests the cohesive energies of 22 transition metals missed by 0.4 eV per atom on average, and a compound carries its elements' errors in proportion.", "The states at the Fermi level are averaged over about 0.1 eV.", "A label such as Ca1 counts that element's sites, in the structure's order.", "The formation energy is relative to fcc Ca, fcc Au and diamond Si.", "Our list of phases has no other structure of this formula, so none was compared."], "values": {"formation_energy_eV_per_atom": -0.61, "energy_above_hull_meV_per_atom": 80, "cohesive_energy_eV_per_atom": 3.78, "band_gap_eV": 0.0, "states_at_fermi_level_per_eV_per_atom": 0.34, "unenhanced_sommerfeld_coefficient_mJ_per_K2_per_mol_of_atoms": 0.81, "density_g_per_cm3": 4.1, "volume_Å3_per_atom": 25.19, "magnetic_order": "none", "formation_energy_with_spin_orbit_eV_per_atom": -0.621, "band_gap_with_spin_orbit_eV": 0.0, "states_at_fermi_level_with_spin_orbit_per_eV_per_atom": 0.35, "dimensions_of_bonding": 3, "is_polar": false, "nearest_neighbours_Å": {"Au–Si": 2.45, "Si–Si": 2.49, "Ca–Si": 2.93}, "neighbours": {"Ca1": "4 Si at 2.93 to 3.11 Å, 2 Au at 3.18 and 3.22 Å and 7 Ca at 3.57 to 3.97 Å [1 more Au at 3.93 Å]", "Ca2": "5 Si at 2.96 to 3.35 Å, 2 Au at 3.10 and 3.18 Å and 7 Ca at 3.57 to 3.85 Å", "Ca3": "4 Si at 3.07 to 3.24 Å, 3 Au (1 at 3.17, 1 at 3.28 and 1 at 3.81 Å) and 8 Ca at 3.62 to 4.15 Å", "Au": "2 Si at 2.45 and 2.49 Å (161° apart) and 7 Ca (6 at 3.10 to 3.28 and 1 at 3.81 Å)", "Si1": "1 Si at 2.49 Å, 1 Au at 2.49 Å (Si–Si–Au 103°) and 7 Ca at 3.06 to 3.35 Å", "Si2": "1 Au at 2.45 Å, 1 Si at 2.49 Å (Au–Si–Si 126°) and 6 Ca at 2.93 to 3.10 Å"}, "lowest_mixture_of_other_formulas": [{"formula": "CaSi", "space_group": "Cmcm", "share_of_atoms": 0.667, "formation_energy_eV_per_atom": -0.609, "structure_is_from": "the Materials Project"}, {"formula": "CaAu", "space_group": "P2_1/m", "share_of_atoms": 0.333, "formation_energy_eV_per_atom": -0.853, "structure_is_by_analogy": true}], "energy_above_that_mixture_meV_per_atom": 80}, "structure": {"cell": {"a": 5.853, "b": 10.808, "c": 9.933, "beta": 105.81}, "sites": [["Ca", "4e", 0.1672, 0.2321, 0.345], ["Ca", "4e", 0.2272, 0.6047, 0.9733], ["Ca", "4e", 0.3057, 0.5375, 0.608], ["Au", "4e", 0.3895, 0.7031, 0.2865], ["Si", "4e", 0.1575, 0.5088, 0.2803], ["Si", "4e", 0.3201, 0.131, 0.6299]], "relaxed_in": "r²SCAN", "before_relaxation": {"source": "a calculated one from the Alexandria database", "space_group": "P2_1/c", "cell": {"a": 5.872, "b": 10.887, "c": 9.931, "beta": 105.93}, "sites": [["Ca", "4e", 0.1667, 0.2311, 0.3439], ["Ca", "4e", 0.228, 0.6036, 0.9731], ["Ca", "4e", 0.3039, 0.5395, 0.607], ["Au", "4e", 0.3917, 0.7009, 0.2888], ["Si", "4e", 0.1559, 0.5068, 0.2802], ["Si", "4e", 0.3203, 0.1299, 0.6295]]}}, "notes_on_the_results": {"notes": ["No moments survive from a start with parallel spins."]}, "run_times": {"relaxation_and_ground_state": ["The learned potential PET-MAD, first guess at the structure, which DFT may not use (24 atoms): 11 s on 4 vCPUs (AMD EPYC).", "Our DFT code, r²SCAN single point, 4 runs (24 atoms): from 10 s (60 k-points, light settings) to 48 s (60 k-points, spin-polarised, light settings) on 16 vCPUs, summing to 2.0 min.", "Our DFT code, r²SCAN relaxation (24 atoms, 72 k-points, 6 steps): 33 s on 16 vCPUs (Intel Xeon).", "Our DFT code, r²SCAN single point with band energies (24 atoms, 72 k-points, bands at 135 k-points): 71 s on 16 vCPUs (Intel Xeon).", "Our DFT code, r²SCAN single point with density of states (24 atoms, 45 k-points, 360-point k-mesh for the density of states): 32 s on 16 vCPUs (Intel Xeon).", "Our DFT code, r²SCAN+SOC single point with density of states (24 atoms, 45 k-points, 360-point k-mesh for the density of states): 3.2 min on 16 vCPUs (Intel Xeon).", "Together these used 2.0 vCPU-hours."]}}